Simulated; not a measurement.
{"formula": "TiCoPtAl", "space_group": "F-43m", "property": "magnetic ground state among collinear orders", "method": {"name": "r²SCAN", "program": "dft", "known_error": "On metals of V to Ni other than oxides and halides in our tests, it told rightly whether a magnet has a net moment or is an antiferromagnet in 82 of 96, made strong magnets' net moments 14% too large on average, and gave moments to 13 of 22 that have no magnetic order. Its competing phases and elements may have used any of our builds. Put on one zero, their energies agreed within 0.13 meV per atom in nine of ten, but about one magnetic run in fifty ended in another state."}, "notes": ["The moments are spins alone, and a site's is that within a sphere whose radius is about 0.4 of its atom's shortest bond.", "The values with spin–orbit coupling rest on a further run, with no atom moved and the spins started along c. All the others leave it out.", "The polarisation is averaged over about 0.1 eV.", "In our tests r²SCAN made most magnetic metals' net moments too large, a few by over half. A weak moment can be several times too large, and even a large one may not be real."], "caution": "Some of these results are doubtful; see the notes after them.", "structure": {"cell": {"a": 6.067}, "sites": [["Ti", "4a", 0, 0, 0], ["Co", "4c", 0.25, 0.25, 0.25], ["Pt", "4d", 0.75, 0.75, 0.75], ["Al", "4b", 0.5, 0.5, 0.5]], "relaxed_in": "r²SCAN", "starting_structure": "a calculated one from the Alexandria database"}, "values": {"magnetic_order": "ferromagnetic", "kind_of_order_is_decided_in_this_method": false, "net_moment_μB_per_formula_unit": 2.0, "magnetisation_T": 0.42, "site_moments_μB": {"Ti": 0.15, "Co": 1.69, "Pt": 0.2}, "spin_polarisation_at_fermi_level_percent": 94, "whole_band_gap_of_the_insulating_spin_eV": 0.8, "with_spin_orbit": {"sizes_of_spin_moments_μB": {"Ti": 0.15, "Co": 1.69, "Pt": 0.19}, "net_spin_moment_μB_per_formula_unit": 1.99}, "without_it_on_the_same_k_points": {"sizes_of_spin_moments_μB": {"Ti": 0.15, "Co": 1.69, "Pt": 0.2}, "net_spin_moment_μB_per_formula_unit": 2.0}, "list_of_orders": [{"order": "parallel spins", "energy_meV_per_magnetic_atom": 0}, {"order": "spins opposed in half of the Co–Co pairs at 4.29 Å and all at 6.07 Å", "energy_meV_per_magnetic_atom": 4.1}, {"order": "spins opposed in 7/12 of the Co–Co pairs at 4.29 Å and half at 6.07 Å", "energy_meV_per_magnetic_atom": 9.9}, {"order": "spins opposed in 2/3 of the Co–Co pairs at 4.29 Å and 1/3 at 6.07 Å", "energy_meV_per_magnetic_atom": 10.1}]}, "ground_state": {"method": "r²SCAN", "program": "dft", "energy_above_hull_meV_per_atom": 0}, "notes_on_the_results": {"notes": ["By their coarse meshes of k-points, the list's energies can be several meV off.", "The crystal's relaxation moved far from the starting structure.", "The crystal's relaxation began in space group I-4m2 with 4 atoms in the primitive cell, and ended within 0.03 Å of the higher symmetry of space group F-43m.", "The magnetic order is undecided, since the lowest states are too close to rank with confidence. One of them has opposed spins and no net moment, and the values are for another.", "This is the lowest state found from ten collinear starts. The list's distances and energies, per Co, are from rougher runs with fewer k-points, on the structure relaxed from parallel spins. With the two compared states relaxed and with the full k-points, the best other state lies 2.9 meV per Co higher. The gap depends on the order: in r²SCAN and on the same k-points, another state, with opposed spins and no net moment, has a gap of 0.22 eV. The list leaves out further states, from +17.9 up.", "It is a half-metal, with its gap in the minority spin. The polarisation's average reaches an edge of that gap, so the polarisation isn't a half-metal's 100% in the other spin, and the crystal may only be near one."]}}